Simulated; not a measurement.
{"formula": "Ba2ScInSe5", "space_group": "Cmc2_1", "property": "spontaneous polarisation and its reversal", "method": {"name": "r²SCAN+rVV10, by the Berry phase along a path from a relaxed non-polar structure, at 0 K", "program": "The DFT code, with our own scripts for that structure, the path, the branch and the barrier", "known_error": "In our tests on 22 ferroelectric phases, the polarisation at 0 K was typically 28% from the one measured at finite temperature and usually too high, by half or more in all five with barriers under 5 meV per atom. At worst it was 6.6 times the measured one in SrBi₂Ta₂O₉ and 3.5 times in Sn₂P₂S₆, or 1.9 and 2.3 times other published values, which we took up only after seeing those misses. No measurement tests the barrier or the field."}, "notes": ["The polarisation is the change from the reference, a non-polar structure halfway to the reversed crystal, on the one branch that the Berry phase follows over 6 points of a path from there to the crystal, which are interpolated and not relaxed. It is the charge that this route carries, and one that moves other atoms, or turns whole molecules, can give another size or the opposite sign.", "The reference was relaxed with its symmetry held, and is given with its own axes, origin and order of sites.", "The reference is the top of the path. Another route could be easier.", "The ideal field comes from the path's steepest slope of the energy against the polarisation, with the whole crystal turning over at once. Real crystals switch at far lower fields, by moving the walls between domains, if they don't break down first.", "The search went on to far references, which take a large shear, or a shift of over 1.2 Å for some atom or 0.56 Å as a root mean square.", "Of two far references that were found, DFT was given only the one that a learned potential, PET-OMat, chose after relaxing each itself. No value here is the potential's.", "References were sought only in the crystal's primitive cell. An antipolar order that needs a larger cell wasn't tried, and could lie far lower, even below the crystal.", "The remaining notes are on the crystal's structure and ground state.", "The gap in r²SCAN+rVV10 is typically 20 to 30% too narrow, by our tests."], "structure": {"cell": {"a": 4.192, "b": 18.625, "c": 13.234}, "sites": [["Ba", "4a", 0, 0.1187, 0], ["Ba", "4a", 0, 0.1349, 0.3726], ["Sc", "4a", 0, 0.2126, 0.665], ["In", "4a", 0, 0.4458, 0.2442], ["Se", "4a", 0, 0.0541, 0.629], ["Se", "4a", 0, 0.2908, 0.0343], ["Se", "4a", 0, 0.3096, 0.3084], ["Se", "4a", 0, 0.3511, 0.683], ["Se", "4a", 0, 0.4952, 0.9155]], "relaxed_in": "r²SCAN+rVV10", "starting_structure": "a calculated one from the Alexandria database"}, "values": {"spontaneous_polarisation_μC_per_cm2": 28.0, "switching_barrier_upper_bound_meV_per_atom": 141, "polar_well_depth_upper_bound_meV_per_atom": 141, "ideal_switching_field_upper_bound_MV_per_cm": 69.3, "its_components_along_the_axes_μC_per_cm2": {"c": 28.0}, "quanta_between_branches_μC_per_cm2": {"c": 41.0}, "shifts_along_the_polarisation_Å": {"Ba1": 0.38, "Ba2": 0.21, "Sc": 0.01, "In": 1.06, "Se1": -0.46, "Se2": 0.08, "Se3": 0.11, "Se4": 0.25, "Se5": 0.02}, "reference_band_gap_eV": 0.49, "reference_energy_above_the_crystal_meV_per_atom": 141, "reference_structure": {"space_group": "Cmcm", "cell": {"a": 4.281, "b": 19.022, "c": 12.822}, "sites": [["Ba", "8f", 0, 0.3878, 0.0575], ["Sc", "4c", 0, 0.7271, 0.25], ["In", "4c", 0, 0.0864, 0.25], ["Se", "4a", 0, 0, 0], ["Se", "4c", 0, 0.5161, 0.25], ["Se", "4c", 0, 0.8555, 0.25], ["Se", "8f", 0, 0.1977, 0.1139]]}}, "ground_state": {"method": "r²SCAN+rVV10", "program": "dft", "energy_above_hull_meV_per_atom": 2, "magnetic_order": "none"}, "notes_on_the_results": {"notes": ["The shifts of the crystal's sites run from the reference to the crystal, and are measured from the mean of the Se atoms. The largest shift in any direction is 1.22 Å, of In.", "The path has a gap at every point that was calculated.", "A far one, in space group C2/c, lies 249 meV per atom above the crystal. It gives no polarisation, since it has no gap, or one under 0.15 eV, in r²SCAN+rVV10 (whose gaps are usually too narrow)."]}, "run_times": {"this_property": ["r²SCAN+rVV10 relaxation, 4 runs (18 atoms): from 14 s (40 k-points, 2 steps) to 31 s (81 k-points, 5 steps) on 16 vCPUs (AMD EPYC), summing to 98 s.", "r²SCAN+rVV10 single point, 2 runs (18 atoms): 14 s (80 k-points) and 29 s (192 k-points) on 16 vCPUs (AMD EPYC).", "r²SCAN+rVV10 single point with band energies, 2 runs (18 atoms, 80 k-points): 13 s (bands at 4 k-points) and 27 s (bands at 69 k-points) on 16 vCPUs (AMD EPYC).", "r²SCAN+rVV10 single point with Berry-phase polarisation, 6 runs (18 atoms, 72 k-points): 9 to 23 s each on 16 vCPUs (AMD EPYC), summing to 1.7 min.", "The learned potential PET-OMat, screening of polarisation-switching paths (18 atoms, 2 paths): 14 s on 4 vCPUs (Intel Xeon).", "Together these used 77 vCPU-minutes."]}}